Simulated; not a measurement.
{"formula": "Sr2Cr0.5Al0.5TaO6", "space_group": "Fm-3m", "property": "random alloy", "of": {"alloy": "Sr2Cr1-xAlxTaO6", "x": 0.5}, "method": {"name": "r²SCAN+U (U = 1 eV on Cr) on a special quasirandom cell of 120 atoms, at 0 K and without the entropy of mixing; the gap is HSE06's without spin–orbit coupling, from that cell's highest filled level to its lowest empty one", "program": "The DFT code, and icet 4.0 for the arrangement", "known_error": "In our tests on 44 magnetic insulators of 3d metals, HSE06 missed the measured gap, mostly an edge of absorption, by 0.7 eV on average, and was usually too wide."}, "notes": ["The gap is that of one small arrangement, whose outermost levels may lie on a few atoms, so it can differ in a larger cell.", "In our tests two codes' mixing energies differed by up to 1.3 meV per atom, which here would be 0.05 eV in the interaction parameter.", "r²SCAN+U can choose the wrong magnetic order for an end member, or give one to a crystal that really has none.", "The cell has only 12 shared sites, so it is a rough stand-in for a random alloy.", "The distances are means over each shared site's 6 nearest atoms in the structure that is given, and leave out any bond that the cell has formed since."], "caution": "Some of these results are doubtful; see the notes after them.", "values": {"band_gap_eV": 4.3, "mixing_energy_meV_per_atom": 0.8, "interaction_parameter_eV_per_shared_site": 0.031, "formation_energy_eV_per_atom": -3.333, "net_spin_moment_μB_per_atom": 0.0, "mean_sizes_of_spin_moments_in_atomic_spheres_μB": {"Cr": 2.36}, "density_g_per_cm3": 6.78, "volume_Å3_per_atom": 12.04, "volume_above_vegards_law_percent": -0.1, "mean_lengths_of_the_given_structures_bonds_Å": {"Cr–O": 1.97, "Al–O": 1.92}}, "structure": {"cell": {"a": 7.838}, "sites": [["Sr", "8c", 0.25, 0.25, 0.25], [{"Cr": 0.5, "Al": 0.5}, "4a", 0, 0, 0], ["Ta", "4b", 0.5, 0.5, 0.5], ["O", "24e", 0.2479, 0, 0]], "relaxed_in": "r²SCAN+U", "starting_structure": "one between the relaxed Sr2CrTaO6 and Sr2AlTaO6, both begun in the structure of Sr2CrTaO6, which is a calculated one from the Materials Project"}, "ground_state": {"method": "r²SCAN+U", "program": "dft", "energy_above_hull_meV_per_atom": 1}, "notes_on_the_results": {"notes": ["The cell didn't keep the structure that is given, since the atoms of one kind of site moved 0.14 Å together, so its values are those of a distorted form.", "By a learned potential, Sr2CrTaO6 would distort in this structure and gain 5 meV per atom. Its energy and volume leave that out, while the alloy's cell was free to distort, so the mixing energy may be too low, and the departure from Vegard's law may be the distortion's.", "The cell's spins were started in the antiferromagnetic order that was found for Sr2CrTaO6. No other start was tried, so a lower state may exist, and a real alloy's spins may be disordered. The mixing energy is taken from each end member's own lowest state, which for Sr2AlTaO6 has no moments.", "The structure is the supercell's average, in Sr2CrTaO6's symmetry, and the atoms lie up to 0.16 Å from its sites. A learned potential took the relaxation's first steps, and DFT finished it.", "The formation energy is relative to fcc Sr (ferromagnetic in r²SCAN, unlike the real metal; the moments lower that metal by about 8 meV per Sr atom), fcc Al, Cr's fitted energy, bcc Ta and O₂'s fitted energy."]}, "run_times": {"this_property": ["r²SCAN+U single point, 8 runs: from 5 s (10 atoms, 4×4×4 k-mesh, light settings) to 13 s (20 atoms, 32 k-points, spin-polarised, light settings) on 4 vCPUs (AMD EPYC), summing to 72 s.", "r²SCAN+U single point (20 atoms, 216 k-points, spin-polarised): 11 s on 16 vCPUs (AMD EPYC).", "r²SCAN+U relaxation (10 atoms, 4×4×4 k-mesh, spin-polarised, 5 steps): 10 s on 4 vCPUs (AMD EPYC).", "r²SCAN+U single point with band energies, 2 runs (20 atoms, 216 k-points, spin-polarised): 12 s (bands at 16 k-points) and 17 s (bands at 49 k-points) on 16 vCPUs (AMD EPYC).", "r²SCAN+U single point with band energies (20 atoms, 36 k-points, bands at 12 k-points, spin-polarised): 15 s on 4 vCPUs (AMD EPYC).", "r²SCAN+U+SOC single point with band energies (20 atoms, 36 k-points, bands at 12 k-points): 63 s on 16 vCPUs (AMD EPYC).", "The learned potential PET-MAD, first guess at the structure, which DFT may not use (10 atoms): 13 s on 4 vCPUs (Intel Xeon).", "r²SCAN single point, 2 runs (10 atoms): 6 s (4×4×4 k-mesh, spin-polarised) and 6 s (7×7×7 k-mesh) on 4 vCPUs (AMD EPYC).", "r²SCAN relaxation (10 atoms, 4×4×4 k-mesh, 3 steps): 8 s on 4 vCPUs (AMD EPYC).", "r²SCAN single point with band energies, 2 runs (10 atoms, 7×7×7 k-mesh): 6 s (bands at 2 k-points) and 7 s (bands at 32 k-points) on 4 vCPUs (AMD EPYC).", "The learned potential PET-OMat, relaxations of the shaken end members, with the choice of their supercell (120 atoms): 1.8 min on 4 vCPUs (AMD EPYC).", "icet and the learned potential PET-OMat, search for a special quasirandom structure, and its relaxation to start DFT from (120 atoms): 28 s on 4 vCPUs (AMD EPYC).", "r²SCAN+U relaxation (120 atoms, 8 k-points, spin-polarised, 7 steps): 3.7 min on 16 vCPUs (AMD EPYC).", "r²SCAN+U single point (120 atoms, 32 k-points, spin-polarised): 6.7 min on 16 vCPUs (AMD EPYC).", "r²SCAN+U single point with band energies, 2 runs (120 atoms, 32 k-points, spin-polarised): 10 min (bands at 16 k-points) and 14 min (bands at 52 k-points) on 16 vCPUs (AMD EPYC).", "HSE06 single point with band energies (120 atoms, 4 k-points, bands at 1 k-point, spin-polarised): 3.0 min on 32 vCPUs (AMD EPYC).", "Together these used 12 vCPU-hours.", "Of these, the runs added for a random alloy's supercell (methods run: r²SCAN+U, a learned potential, r²SCAN, HSE06) used 11 vCPU-hours.", "A calculation may also rest on runs that weren't added for it.", "Its runs, timed or not, include those on its pure end members."]}}